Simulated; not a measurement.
{"formula": "MnTi2GeO6", "space_group": "R3", "property": "magnetic ground state among collinear orders", "method": {"name": "r²SCAN+U (U = 1.7 eV on Mn and 1.4 eV on Ti)", "program": "dft", "known_error": "On oxides and halides with a U in our tests, it told rightly whether a magnet has a net moment or is an antiferromagnet in 158 of 184, missed measured ordered moments by 0.3 μB on average, and gave an order to 10 of 11 that really have none. Its competing phases and elements may have used one too. Put on one zero, their energies agreed within 0.13 meV per atom in nine of ten, but about one magnetic run in fifty ended in another state."}, "notes": ["The moments are spins alone, and a site's is that within a sphere whose radius is about 0.4 of its atom's shortest bond.", "In our tests on oxides, the gap in r²SCAN with a U missed measured ones by 0.5 eV on average, and was about as often too wide as too narrow.", "The nearest spins form triangles, whose three spins can't all be opposed. So a non-collinear order, which this search leaves out, may be lower."], "caution": "Some of these results are doubtful; see the notes after them.", "structure": {"cell": {"a": 5.102, "c": 15.577}, "sites": [["Mn", "3a", 0, 0, 0], ["Ti", "3a", 0, 0, 0.2087], ["Ti", "3a", 0, 0, 0.5208], ["Ge", "3a", 0, 0, 0.7392], ["O", "9b", 0.0104, 0.3666, 0.7883], ["O", "9b", 0.0209, 0.6817, 0.2606]], "relaxed_in": "r²SCAN+U (U = 1.7 eV on Mn and 1.4 eV on Ti)", "starting_structure": "a calculated one, made by putting other elements into a structure from the Materials Project or the Crystallography Open Database and relaxing it with the learned potential PET-OMat"}, "values": {"magnetic_order": "antiferromagnetic", "kind_of_order_is_decided_in_this_method": true, "net_moment_μB_per_formula_unit": 0.0, "site_moments_μB": {"Mn": [4.2, -4.2]}, "list_of_orders": [{"order": "the ground state's order (spins opposed in 2/3 of the Mn–Mn pairs at 5.10 Å and 1/3 at 5.97 Å)", "energy_meV_per_magnetic_atom": -1.1}, {"order": "spins opposed in 2/3 of the Mn–Mn pairs at 5.10 Å and 2/3 at 5.97 Å", "energy_meV_per_magnetic_atom": -0.8}, {"order": "spins opposed in none of the Mn–Mn pairs at 5.10 Å and all at 5.97 Å", "energy_meV_per_magnetic_atom": -0.2}, {"order": "parallel spins", "energy_meV_per_magnetic_atom": 0}]}, "ground_state": {"method": "r²SCAN+U", "program": "dft", "energy_above_hull_meV_per_atom": 142}, "notes_on_the_results": {"notes": ["By their coarse meshes of k-points, the list's energies can be several meV off.", "Spins are opposed in 2/3 of the Mn–Mn pairs at 5.10 Å and in 1/3 at 5.97 Å. The spins form alternating (101) layers, 4.3 Å apart.", "This is the lowest state found from four collinear starts. The list's distances and energies, per Mn, are from rougher runs with fewer k-points, on the structure relaxed from parallel spins. With the full k-points, and relaxed only where that promised a gain, this state lies 1.1 meV per Mn below parallel spins. Relaxing this order promised next to no gain, so its structure is the one to which the parallel start relaxed."]}}